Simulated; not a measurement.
{"formula": "RbKCaH4", "space_group": "I4mm", "property": "refractive index and optical absorption", "method": {"name": "r²SCAN by independent particles, moved to HSE06's gap, without excitons, local fields, phonons or spin–orbit coupling", "program": "dft", "known_error": "In our tests on 54 crystals with direct gaps over 1.2 eV, it missed the refractive index measured below the gap by 3% on average, while Abbe numbers were about a quarter too high, and absorption near the edge was often only half the measured."}, "notes": ["Coordinates of k are in the reciprocal axes of the conventional cell.", "The remaining notes are on the crystal's structure and ground state.", "The gap in r²SCAN is typically 20 to 30% too narrow, by our tests."], "structure": {"cell": {"a": 4.441, "c": 14.479}, "sites": [["Rb", "2a", 0, 0, 0], ["K", "2a", 0, 0, 0.2956], ["Ca", "2a", 0, 0, 0.6496], ["H", "2a", 0, 0, 0.4892], ["H", "2a", 0, 0, 0.8066], ["H", "4b", 0, 0.5, 0.1521]], "relaxed_in": "r²SCAN", "starting_structure": "a calculated one from the Alexandria database"}, "values": {"refractive_index_at_long_wavelengths": 1.63, "electronic_permittivity": 2.66, "refractive_index_at_589_nm": 1.67, "refractive_index_at_589_nm_by_polarisation": {"across c": 1.68, "along c": 1.67}, "birefringence_at_long_wavelengths": 0.006, "birefringence_at_589_nm": 0.008, "abbe_number": 20, "onset_of_direct_absorption_at_1_per_μm_eV": 4.52, "onset_above_band_gap_eV": 0.03, "onset_of_direct_absorption_at_10_per_μm_eV": 4.54, "direct_absorption_at_589_nm_per_μm": 0, "efficiency_of_an_ideal_solar_cell_0.5_μm_thick_by_direct_absorption_percent": 0.0}, "ground_state": {"method": "r²SCAN", "program": "dft", "energy_above_hull_meV_per_atom": 18, "magnetic_order": "none"}, "notes_on_the_results": {"notes": ["Every transition is moved up by 0.66 eV, which makes the least direct gap 4.52 eV, as in HSE06. The band gap in HSE06 is 4.49 eV, and without phonons nothing is absorbed between the two.", "The transition across r²SCAN's least direct gap, at the zone-boundary point k = (0.5, 0, 0.5), is allowed: its Kane energy 2|p|²/m is 1.88 eV, as a mean over polarisations (2.2 across c and 1.2 along c).", "Up to 12 eV, the mean ε₂, smoothed by 0.1 eV, has peaks of 2.9 at 6.6 eV, 5.5 at 8.2 eV, 1.1 at 10.5 eV and 1.0 at 11.2 eV.", "The onsets share the error of HSE06's gap. In our tests on crystals other than halides to which it gave 4 to 6 eV, HSE06 missed 14 measured band gaps by 0.4 eV on average, nearly always too narrow, and 28 edges of absorption by as much, either way."]}, "run_times": {"this_property": ["HSE06 single point with band energies (7 atoms, 75 k-points, bands at 5 k-points): 8 s on 16 vCPUs (AMD EPYC).", "r²SCAN single point with independent-particle optics (7 atoms, 147 k-points, 49 bands, k·p interpolation between the k-points): 10 s on 4 vCPUs (AMD EPYC).", "r²SCAN single point with independent-particle optics (7 atoms, 147 k-points, 1 k-point for the optics, 21 empty bands): 5 s on 4 vCPUs (Intel Xeon).", "Together these used 3.1 vCPU-minutes."]}}